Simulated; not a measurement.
{"formula": "CrTe2", "space_group": "P-3m1", "property": "relaxed structure and ground state", "method": {"name": "PBE+U (U = 2.8 eV on Cr)", "program": "dft", "in_general": "The crystal is relaxed with density functional theory in a plane-wave PAW code, using PBE+U, with spin. That is PBE, a GGA functional, with Dudarev's U of 2.4 eV on V, 2.8 eV on Cr, 3.9 eV on Mn, 3.5 eV on Fe, 3.32 eV on Co, 6.2 eV on Ni, 4.38 eV on Mo and 6.2 eV on W. DFT starts from a learned potential's guess (PET-MAD or PET-OMat) where that lies near the starting structure, and from the starting structure too where the guess goes far. A few collinear magnetic orders are tried wherever a moment survives, and the relaxation keeps the starting symmetry unless such an order, or an order of the orbitals, lowers it. All this is at 0 K, for perfectly ordered crystals, without zero-point energy, spin–orbit coupling or long-range dispersion forces. Each U acts on the metal's d orbitals, made orthogonal to its neighbours' orbitals. The values are those that Wang et al. use (2021, Sci. Rep. 11, 15496), but we refitted V's, Cr's and Fe's to measured enthalpies, since theirs act on other orbitals and are too strong on these. With a U the d electrons can settle in several states. So where a magnetic ion's electrons have a choice of orbitals, or a magnet has little or no gap, the DFT code searches for the lowest state within the cell. Where its orbitals have less symmetry than the crystal, the atoms are free to follow.", "caveats": ["The U was chosen for oxides and halides, and favours moments. In our tests of r²SCAN+U the alloy FeAl, which has no magnetic order, got 2.7 μB on Fe.", "The reference energies of O₂, F₂, Cl₂ and each metal with a U, and most values of U, were fitted to measured formation enthalpies, which may have included this crystal's."]}, "notes": ["The U was chosen for oxides and halides, and favours moments. In our tests of r²SCAN+U the alloy FeAl, which has no magnetic order, got 2.7 μB on Fe."], "caution": "Some of these results are doubtful; see the notes after them.", "values": {"volume_Å3_per_atom": 27.22, "density_g_per_cm3": 6.25, "formation_energy_eV_per_atom": -0.237, "band_gap_eV": 0.0, "magnetic_order": "antiferromagnetic", "net_spin_moment_μB_per_formula_unit": 0.0, "largest_atomic_spin_moment_μB": 3.52}, "structure": {"cell": {"a": 4.052, "c": 5.743}, "sites": [["Cr", "1a", 0, 0, 0], ["Te", "2d", "1/3", "2/3", 0.2598]], "relaxed_in": "PBE+U (U = 2.8 eV on Cr)", "starting_structure": "a calculated one from the Materials Project", "before_relaxation": {"space_group": "P-3m1", "cell": {"a": 3.863, "c": 6.2}, "sites": [["Cr", "1a", 0, 0, 0], ["Te", "2d", "1/3", "2/3", 0.2479]]}}, "notes_on_the_results": {"notes": ["Relaxed CrTe₂: space group P-3m1, 3 atoms in the primitive cell, 27.22 Å³ per atom, 6.25 g/cm³", "Neighbours: Cr has 6 Te at 2.77 Å [CrTe₆ octahedron, angles 86 to 94°]. Te has 3 Cr at 2.77 Å.", "The strongest bonds, judged by their lengths, form layers, and the shortest contact between those is Te–Te at 3.62 Å.", "Formation energy: −0.237 eV per atom, from Cr's fitted energy and trigonal Te (space group P3_121).", "Magnetism: antiferromagnetic, with no net moment. Spins are parallel out to 4.05 Å, and opposed in all of the Cr–Cr pairs at 5.74 Å and in 2/3 at 7.03 Å. The spins form alternating (001) layers, 5.7 Å apart. The moments within atomic spheres, whose radii are about 0.4 of each atom's shortest bond and so grow with it, are Cr ±3.52, Te ±0.27 μB.", "This is the lowest state found from 14 collinear starts. On one structure close to the final one, rougher runs with fewer k-points give the states these energies in meV per Cr, by the share of Cr–Cr pairs that are opposed: this order (none at 4.05 Å and all at 5.74 Å), −84; parallel, 0; 2/3 at 4.05 Å and none at 5.74 Å, +51; 2/3 at 4.05 Å and all at 5.74 Å, +70. With each relaxed and with the full k-points, this state lies 61 meV per Cr below parallel spins.", "Occupations of the d shells' natural orbitals, out of 1 for each spin, with U = 2.8 eV on Cr: Cr, majority 0.98 × 2, 0.97, 0.72 × 2 and minority 0.20 × 2, 0.05 × 2, 0.04.", "These electrons may settle in several states, and this is the lowest that a search found in this cell.", "Band gap (PBE+U): none, so it is a metal. The density of states at the Fermi level, averaged over about 0.1 eV, is 0.56 per eV per atom.", "The formation energy rests on energies that were fitted to oxides and halides. In our tests in r²SCAN+U such fitted energies missed the enthalpies of 11 chalcogenides and nitrides of Ti, Cr, Mn, Ce and uranium by 0.05 eV per atom on average, though none was a chalcogenide of Cr or Ce. Several other such compounds missed by 0.25 to 0.8, and crystals like those get no formation energy here."], "on_the_method": {"caveats": ["The formation energy rests on energies that were fitted to oxides and halides. In our tests in r²SCAN+U such fitted energies missed the enthalpies of 11 chalcogenides and nitrides of Ti, Cr, Mn, Ce and uranium by 0.05 eV per atom on average, though none was a chalcogenide of Cr or Ce."]}}, "run_times": {"this_calculation": ["PBE+U single point, 29 runs (spin-polarised): from 3 s (6 atoms, 36 k-points, light settings) to 9 s (6 atoms, 288 k-points, light settings) on 4 vCPUs, summing to 2.6 min.", "PBE+U single point, 2 runs (12 atoms, 144 k-points, spin-polarised, light settings): 9 to 11 s each on 16 vCPUs (AMD EPYC).", "PBE+U search for the lowest filling of the orbitals, 2 runs (36 k-points, spin-polarised, light settings): 2 s (3 atoms) and 2 s (6 atoms) on 4 vCPUs (AMD EPYC).", "PBE+U relaxation, 4 runs (spin-polarised): from 12 s (3 atoms, 576 k-points, 8 steps) to 13 s (6 atoms, 225 k-points, 9 steps) on 4 vCPUs (AMD EPYC), summing to 49 s.", "PBE+U relaxation, 3 runs (spin-polarised): from 11 s to 18 s (both of those: 6 atoms, 576 k-points, 6 steps) on 16 vCPUs (AMD EPYC), summing to 44 s.", "PBE+U single point with band energies (6 atoms, 576 k-points, bands at 172 k-points, spin-polarised): 12 s on 16 vCPUs (AMD EPYC).", "Together these used 34 vCPU-minutes."]}}